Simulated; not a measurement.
{"formula": "MgHgS2", "space_group": "P3m1", "property": "spin–orbit splittings at the band edges", "method": {"name": "r²SCAN with spin–orbit coupling", "program": "dft", "known_error": "In our tests on 11 semiconductors with no atom heavier than tellurium, r²SCAN's split-off energies were typically 5% under the measured ones (in Carrier and Wei, arXiv:cond-mat/0403409), while its gaps are usually too narrow, and its spin splittings have had only one test against measurement (Sakano et al., arXiv:1205.3005)."}, "notes": ["The bands, and so the gap, were made self-consistent with spin–orbit coupling, with no atom moved.", "Coordinates of k are in the reciprocal axes of the conventional cell."], "caution": "The crystal's structure or ground state is in some doubt; see the notes after the results.", "structure": {"cell": {"a": 4.109, "c": 6.657}, "sites": [["Mg", "1a", 0, 0, 0], ["Hg", "1b", "1/3", "2/3", 0.489], ["S", "1a", 0, 0, 0.6307], ["S", "1b", "1/3", "2/3", 0.1045]], "relaxed_in": "r²SCAN", "starting_structure": "a calculated one from the Open Quantum Materials Database"}, "values": {"r²SCAN_gap_without_the_coupling_eV": 1.16, "r²SCAN_gap_with_the_coupling_eV": 1.13, "valence_top_at": "near k = (0.01, 0, 0)", "conduction_bottom_at": "Γ", "valence_spin_splitting_meV": 4, "valence_spin_splitting_coefficient_α_eV_Å": 0.25, "conduction_spin_splitting_meV": 0, "conduction_spin_splitting_coefficient_α_eV_Å": 0.11}, "ground_state": {"method": "r²SCAN", "program": "dft", "energy_above_hull_meV_per_atom": 40, "magnetic_order": "none"}, "notes_on_the_results": {"notes": ["Without the coupling, neither edge is a threefold level that lies clear of the other bands, so no split-off energy is given.", "Spins at the valence edge: the band's two branches lie 4.4 meV apart. The edge lies 0.009 Å⁻¹ from Γ, where time reversal makes them meet, and 1.3 meV higher than the band there. Near Γ they part by 2αk, with a linear coefficient α of 0.25 eV Å across [0 0 1] and next to nothing along it. The two branches carry next to no spin.", "Spins at the conduction edge: the band's two branches lie within 1 meV of each other. Near Γ they part by 2αk, with a linear coefficient α of 0.11 eV Å across [0 0 1] and next to nothing along it. The spins circle round the point at right angles to k, in Rashba's pattern. Their component along any one axis makes up at most 50% of their squared length, with each direction of k weighted by its splitting squared.", "The remaining notes are on the crystal's structure and ground state.", "Another structure of this formula, one from Alexandria in space group Pna2_1, lies 5 meV per atom below the crystal.", "Without spin–orbit coupling, a narrow gap in r²SCAN of a compound of Sb, Te, Hg or Tl can be too wide as well as too narrow."]}, "run_times": {"this_property": ["r²SCAN+SOC single point with band energies (4 atoms, 144 k-points, with a search for the band edges): 12 s on 16 vCPUs (AMD EPYC)."]}}